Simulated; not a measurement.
{"property": "XPS core-level shifts at a defect", "host": "zinc-blende ZnSe", "formula": "ZnSe", "space_group": "F-43m", "defect": "a vacancy of Se next to an interstitial H", "symbol": "v_Se–H_i(-1)", "charge": -1, "series": ["Core-level shifts of the host's atoms around an interstitial guest next to a vacancy of Se in zinc-blende ZnSe"], "method": "Every value is calculated by DFT, and not measured, in the plane-wave PAW program VASP 6.6.1. The cell has 216 sites, on a lattice from r²SCAN in our DFT code, with one mean-value k-point, a cutoff of 320 eV, a finer grid for the density than usual and the PAW files H, Se_GW and Zn. The start is the lowest state of this charge in an earlier search of many sites, shapes and spins, in r²SCAN and HSE06. Its relaxation is in the meta-GGA r²SCAN, as a closed shell. That state's bonds, charges and core levels are used to choose at most three atoms, within 5.5 Å of the defect. On that structure, r²SCAN, the screened hybrid HSE06 and the GGA PBEsol give each one's binding energy as the difference of two total energies (ΔSCF), without and with a whole core hole. Its electron leaves the cell, the valence electrons relax, and the atoms and the other core electrons are held. The hole has no spin, and there is no spin–orbit coupling. Such an energy holds a constant of the PAW file, so only its shift is given, from a reference in the same supercell. Our own code aligns each cell with the perfect one by its far atoms' core levels, and takes out the potential of a charged defect's images, as Kumagai and Oba's point charges (Phys. Rev. B 89, 195205) in the crystal's calculated static permittivity. Bader charges are from critic2, with the smooth valence density summed in the whole density's basins, so they can differ from all-electron ones. The warm-ups start from neutral atoms' density, which in a charged cell draws a harmless warning from VASP's mixer (BRMIX).", "definitions": "A positive shift is to a higher binding energy. It's that between two peaks of one sample, with one Fermi level, in the limit of few defects. A defect that moves the Fermi level also moves all the peaks together, which isn't counted. A charged defect's own potential is counted, with no screening by free carriers or by a nearby defect of the other sign. The initial-state part is from the Kohn–Sham core level in the ground state, and the screening part is the rest, which is negative where the electrons screen the hole better than at the reference. The final state is the one that an SCF with a closed shell reached, and there are no satellites, widths or intensities. Few atoms lie beside a dilute defect, so a shift doesn't show that its peak could be seen. A small v is a vacancy.", "lab_check": "This method missed its lab check, whose mark was a mean miss of 25%. On 36 shifts of a host's atom with one or two known bonds changed, r²SCAN's mean miss was 0.63 eV, or 56% of the measured shifts' mean size (59% in HSE06 and 52% in PBEsol). Of the 34 that were measured at 0.3 eV or more, it gave 33 the right sign and 1 almost no shift, but it gave the smaller shift of Si–H in silicon the wrong sign. All are lines of O, C, Si, Ge or As, so no metal's line was checked, and none was measured at a lone defect in a bulk crystal. They are of the same bond at a surface, at an interface or in a film, where its strain, screening and charge differ. Our shift was too large in 13 of the 14 where our defect was charged (mostly O–H), and too small in 15 of the 22 where it was neutral. On 6 shifts between two forms of a guest, mostly in heavily doped or implanted samples, r²SCAN's mean miss was 2.55 eV (89%), with every sign right. Most of that miss is from two shifts in SiO₂ between forms of opposite charge, which it made about 2.5 times too large.", "known_error": "In our tests in r²SCAN, a cell about twice as large moved 35 shifts at 16 charged defects by a mean 0.02 eV (1.5% of their mean size) and at most 0.08, and 12 shifts at 6 neutral ones by a mean 0.04 eV (6%) and at most 0.15, at a deep defect in silicon. A cutoff of 600 eV with harder PAW files for the light elements moved 20 shifts by a mean 0.01 eV (0.7%). Like atoms' core levels in the perfect cells differ by up to 0.04 eV, and mostly by under 0.01, so a shift of under 0.1 eV means little. Searching 61 defects again, with three times the random moves, found a lower state at 7 of their 183 stable charges (4%).", "notes": ["Any electrons in the empty site are counted in its neighbours' Bader charges, and can be shared out unevenly among like atoms, so only their sum is reliable.", "H has no core level."], "lines": [{"line": "Zn 2p", "atom": "Zn4", "which": "the Zn whose bonds the defect changes most, or one of several such, which is on or near a site of its own, 1.9 Å from the nearest part of the defect", "neighbours_in_r²SCAN": "1 Zn at 2.44 Å and 3 Se at 2.54 to 2.87 Å", "Bader_charge_in_r²SCAN_e": 0.46, "against": "the line of Zn in the perfect crystal", "shift_eV": {"r²SCAN": -0.84, "HSE06": -0.87, "PBEsol": -0.8}, "agreement_between_methods": "The three methods agree on the sign. They span 0.07 eV, or 8% of their mean size.", "parts_in_r²SCAN_eV": {"initial_state": -0.73, "screening": -0.11}, "alignment_and_images_included_in_r²SCAN_eV": -0.27, "reference_sites_in_r²SCAN": [{"neighbours": "4 Se at 2.45 Å", "Bader_charge_e": 0.8}]}, {"line": "Se 3d", "atom": "Se13", "which": "the Se whose bonds the defect changes most, or one of several such, which is on or near a site of its own, 3.7 Å from the nearest part of the defect", "neighbours_in_r²SCAN": "4 Zn at 2.43 to 2.86 Å", "Bader_charge_in_r²SCAN_e": -0.81, "against": "the line of Se in the perfect crystal", "shift_eV": {"r²SCAN": -0.53, "HSE06": -0.54, "PBEsol": -0.5}, "agreement_between_methods": "The three methods agree on the sign. They span 0.04 eV, or 8% of their mean size.", "parts_in_r²SCAN_eV": {"initial_state": -0.46, "screening": -0.07}, "alignment_and_images_included_in_r²SCAN_eV": -0.27, "reference_sites_in_r²SCAN": [{"neighbours": "4 Zn at 2.45 Å", "Bader_charge_e": -0.8}]}], "structure_in_r²SCAN": {"shape": "One H lies between the sites, with 2 Zn at 1.71 to 1.72 Å. A 4-fold site of Se is empty, 1.29 Å from the H. Of the host's other atoms, these have drawn together: Zn–Zn from 4.01 to 2.44 Å.", "largest_force_eV_per_Å": 0.02, "triplet_above_the_closed_shell_at_this_structure_and_k_point_eV": 1.84, "nearest_and_most_shifted_atoms": {"columns": "atom, x, y and z (Å from the defect's middle), Bader charge (e), and initial-state shift (eV; Se 3d and Zn 2p) from its own site in the perfect crystal, or for one of the defect's own atoms from its reference", "rows": ["H1 0.005 0.004 -0.646 -0.42 –", "Zn2 1.200 1.194 -0.950 +0.81 -0.23", "Zn3 -1.189 -1.196 -0.936 +0.81 -0.22", "Zn4 0.851 -0.869 2.140 +0.46 -0.73", "Zn5 -0.878 0.856 2.146 +0.46 -0.73", "Se6 -0.041 2.854 -2.243 -0.80 -0.31", "Se7 2.857 -0.042 -2.245 -0.80 -0.30", "Se8 -2.857 0.033 -2.237 -0.80 -0.30", "Se9 0.034 -2.858 -2.239 -0.80 -0.30", "Zn10 1.437 -1.444 -3.655 +0.79 -0.26", "Zn11 -1.447 1.439 -3.656 +0.79 -0.26", "Se12 2.627 -2.636 0.744 -0.81 -0.46", "Se13 -2.638 2.628 0.745 -0.81 -0.46", "Se14 -2.665 -2.668 0.578 -0.81 -0.24", "Se15 2.661 2.658 0.578 -0.81 -0.24", "Se16 2.811 -0.005 3.518 -0.81 -0.52", "Se17 -0.004 2.812 3.520 -0.81 -0.52", "Se18 -0.005 -2.825 3.522 -0.81 -0.52", "Se19 -2.826 -0.007 3.524 -0.81 -0.52"]}, "primitive_cell_Å": ["2.8333 -2.8333 0.0000", "-2.8333 0.0000 -2.8333", "2.8333 2.8333 0.0000"], "supercell_matrix": [[-3, 0, 3], [-3, 0, -3], [-3, -6, -3]], "nearest_image_Å": 17}, "run_times": ["r²SCAN relaxation in VASP, with core levels and a triplet's single point (216 atoms): 1,970 s on 16 vCPUs (AMD EPYC).", "r²SCAN relaxation of the perfect cell in VASP, with core levels (216 atoms): 1,270 s on 16 vCPUs (AMD EPYC).", "r²SCAN single point in VASP, and its Bader charges in critic2, 2 runs (216 atoms): 962 to 1,209 s each on 16 vCPUs (AMD EPYC, Intel Xeon).", "r²SCAN single points without a core hole and with each, in VASP, from a semilocal warm-up, 3 runs (216 atoms): 1,303 to 2,959 s each on 16 vCPUs (AMD EPYC, Intel Xeon).", "HSE06 single point without a core hole, in VASP, from a semilocal warm-up, 2 runs (216 atoms): 5,538 to 6,090 s each on 16 vCPUs (AMD EPYC, Intel Xeon).", "HSE06 single point with a core hole, in VASP, from a semilocal warm-up, 4 runs (216 atoms): 6,546 to 8,201 s each on 16 vCPUs (AMD EPYC, Intel Xeon).", "PBEsol single points without a core hole and with each, in VASP, from a semilocal warm-up, 3 runs (216 atoms): 960 to 1,489 s each on 16 vCPUs (AMD EPYC, Intel Xeon).", "PBEsol single point without a core hole, in VASP, from a semilocal warm-up (216 atoms): 450 s on 16 vCPUs (AMD EPYC)."]}